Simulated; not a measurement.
{"formula": "K2NaH3", "space_group": "P-3m1", "property": "relaxed structure and formation energy", "method": {"name": "r²SCAN", "program": "dft", "known_error": "On compounds other than oxides and halides in our tests, it missed measured formation enthalpies by 0.06 eV per atom and volumes by 1.6% on average. Its competing phases and elements may have used any of our builds. Put on one zero, their energies agreed within 0.13 meV per atom in nine of ten, but about one magnetic run in fifty ended in another state."}, "notes": ["A learned potential took the relaxation's first steps, and DFT finished it. No distortion of lower symmetry was looked for, except any that an order of spins or orbitals brings, so the crystal may be unstable against one.", "The hull is built from a list of measured and predicted phases of these elements, in the same method. Most of those were relaxed by a learned potential and then loosely by DFT, which in a few left the potential's cell as it was.", "The formation energy leaves out zero-point energy, which matters with so much hydrogen.", "A label such as H1 counts that element's sites, in the structure's order.", "The formation energy is relative to bcc K, bcc Na and H₂ molecules.", "The gap in r²SCAN is typically 20 to 30% too narrow, by our tests."], "values": {"formation_energy_eV_per_atom": -0.259, "energy_above_hull_meV_per_atom": 31, "cohesive_energy_eV_per_atom": 1.89, "band_gap_eV": 3.88, "gap_is_direct": false, "least_direct_gap_eV": 4.0, "density_g_per_cm3": 1.48, "volume_Å3_per_atom": 19.49, "magnetic_order": "none", "dimensions_of_bonding": 3, "is_polar": false, "nearest_neighbours_Å": {"Na–H": 2.56, "K–H": 2.76}, "neighbours": {"K": "6 H (3 at 2.76 and 3 at 2.77 Å) [KH₆ octahedron, angles 86 to 93°]", "Na": "6 H at 2.56 Å [NaH₆ octahedron, angles 85 to 95°]", "H1": "6 K at 2.76 Å", "H2": "3 Na at 2.56 Å and 3 K at 2.77 Å"}, "shortest_distances_of_other_pairs_Å": {"K–Na": 3.73, "K–K": 3.79, "Na–Na": 3.79}, "lowest_mixture_of_other_formulas": [{"formula": "KH", "space_group": "Fm-3m", "share_of_atoms": 0.667, "formation_energy_eV_per_atom": -0.292, "structure_is_from": "the Materials Project"}, {"formula": "NaH", "space_group": "Fm-3m", "share_of_atoms": 0.333, "formation_energy_eV_per_atom": -0.288, "structure_is_from": "the Materials Project"}], "energy_above_that_mixture_meV_per_atom": 31}, "structure": {"cell": {"a": 3.788, "c": 9.41}, "sites": [["K", "2d", "1/3", "2/3", 0.3217], ["Na", "1a", 0, 0, 0], ["H", "1b", 0, 0, 0.5], ["H", "2d", "1/3", "2/3", 0.8582]], "relaxed_in": "r²SCAN", "before_relaxation": {"source": "a calculated one from the Open Quantum Materials Database", "space_group": "P-3m1", "cell": {"a": 3.696, "c": 9.216}, "sites": [["K", "2d", "1/3", "2/3", 0.3204], ["Na", "1a", 0, 0, 0], ["H", "1b", 0, 0, 0.5], ["H", "2d", "1/3", "2/3", 0.8608]]}}, "notes_on_the_results": {"notes": ["Through its 6 H, Na shares edges with 6 Na. That count leaves out K.", "Another structure of this formula, one from Alexandria in space group I4/mmm, lies 8 meV per atom above the crystal.", "No moments survive from a start with parallel spins.", "The band gap is indirect, from M to L. The least direct gap lies at a point near k = (0.49, 0, 0.39). Here k is in the reciprocal axes of the conventional cell."]}, "run_times": {"relaxation_and_ground_state": ["The learned potential PET-MAD, first guess at the structure, which DFT may not use (6 atoms): 11 s on 4 vCPUs (Intel Xeon).", "r²SCAN single point, 2 runs (6 atoms): 4 s (72 k-points, spin-polarised) and 5 s (400 k-points) on 4 vCPUs (Intel Xeon).", "r²SCAN relaxation (6 atoms, 72 k-points, 4 steps): 5 s on 4 vCPUs (Intel Xeon).", "r²SCAN single point with band energies, 3 runs (6 atoms, 72 k-points): from 4 s (bands at 99 k-points) to 5 s (bands at 46 k-points) on 4 vCPUs (Intel Xeon), summing to 13 s.", "Together these used 2.5 vCPU-minutes."]}}